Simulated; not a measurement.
{"series": "Guests put into the same voids of amorphous W₃₉Si₂₃N₃₈, in which only the guest changes", "guest": "Na", "host": "amorphous W₃₉Si₂₃N₃₈", "what": "One extra Na atom, put in turn into each cell's roomiest void and the roomiest that lies 4.5 Å or more from that, and the lowest way that was found out of the place in which it comes to rest. That can be the site of a host atom, which it has pushed away. These are single hops, often uphill or with neighbours moving too, and not a path across the film.", "method": "Plane-wave PAW DFT in our DFT code, in neutral cells at the host's own lattice, with a Gaussian smearing of 0.1 eV and no vibrational terms. r²SCAN relaxed the atoms to about 0.025 eV/Å, and ran climbing-image elastic bands to 0.06, at the one k-point (¼, ¼, ¼) and without the program's default test that a top has only one unstable direction. Its energies are single points with a search for lower electronic states, on a shifted 2×2×2 mesh, with a smooth cutoff centred on 510 eV, and are extrapolated to no smearing. PBEsol and RPBE have the same structures, scaled to the host's volume in that functional, with no relaxation or search of their own, so a very low barrier can come out negative. They start from r²SCAN's state, or for a foreign guest from V to Ni afresh, with a moment on it.", "search": "The learned potential PET-MAD-S 1.6 let the guest fall, up to six times, to any lower state that it found within 2 Å or behind a barrier under 0.3 eV. It then pulled it in up to 16 directions until it rested in a well 2 Å or more away, and relaxed up to six of those paths. r²SCAN ran up to four of the lowest. From r²SCAN's start, another learned potential then made bands to up to 32 points around the guest, and r²SCAN ran up to three of the lowest. Where r²SCAN met a lower start, both searches proposed again from there, for up to six rounds in all. r²SCAN's lowest band from the last start that moves the guest 1.8 Å or more is given, with any that ends in a well preferred.", "definitions": "The solution energy is the cell's with the guest, less the host's and that of an atom of the guest's element. Where the host relaxed to a lower state once the guest was taken out, that state is the reference (host_settled_by_eV). The barrier is the path's top over its start, and the top over the element is the sum of those two. Any settling of the glass along the path counts in its top and end. An element's reference is its crystal, relaxed in each functional: body-centred cubic Na. A rate is (kT/h) exp(−barrier/kT), with that prefactor assumed, for a guest that is already at the start. It ignores the hop back, and so is no rate of diffusion. Neighbours lie within 0.45 Å of the sum of the two covalent radii. Charges and volumes are Bader's, and are null where the program warned of unstable basins at or beside the guest, and for Be, whose charges proved erratic. Moments are Hirshfeld's, and in a host that is otherwise no magnet a small one on the cell alone may be an artefact. atoms_near lists those within 3.6 Å of the guest, by their x, y and z from it in Å. band is at the one k-point, and gives each image's distance of the guest from its start in Å, and its energy in eV. Of the other bands, an unfinished one was usually stopped as too high, so its top is no saddle, and one to no well ends under 0.05 eV below its top. band's_warnings are the program's own codes. estimated_change_at_a_relaxed_volume_eV comes from the pressures and the bulk modulus, and isn't included in any value.", "lab_check": "This missed its check. It rests on three loose measurements of Cu's activation energy, with a mark of 25% on average. The last probably includes the energy of solution, and our mean top over the element is 58% under it. We found no value that we could use for amorphous Ta–N, Ta–Si–N, Ti–Si–N, W–N or a carbide. In 32 scored cases in metallic glasses the same barrier was on average 53% off, and too low in all. So these single hops' barriers and rates shouldn't be taken for those of long-range diffusion. No solution energy was checked.", "known_errors": "Sites differ, so in nitrides and carbides a case's mean solution energy has a standard error of about 0.24 eV (34% of its typical size), and its mean barrier one of 0.23 eV (18%). In other hosts those are 0.16 eV (26%) and 0.18 eV (16%). A missed path leaves a barrier too high, and a missed site leaves a solution energy too high and usually its barrier too low. A settling of the glass that no run exposed counts as binding, and leaves a solution energy too low. The later rounds of the search lowered the first round's top by over 0.1 eV in 161 of 791 voids. In 5% of hops the motion across the top is chiefly the host's, so the barrier of the guest's own step may differ. In 15 cases, a search twice as hard from another seed moved 90 solution energies by a mean of 0.24 eV (31% of their mean size): 22 down and 14 up by over 0.1 eV, and at worst by 2.0. It moved 88 barriers by a mean of 0.29 eV (22% of their mean size): 22 down and 24 up by over 0.1 eV, and at worst by 2.5. It moved those 15 cases' mean barriers by a mean of 0.16 eV (12% of their mean size). Going from the one k-point to the mesh moved 1309 barriers of voids and vacancies by a mean of 0.05 eV (5% of their mean size), and a 3×3×3 mesh then moved 16 voids' barriers by a mean of 0.02 eV (1% of their mean size). VASP's r²SCAN, on the same structures, differed from 23 barriers by a mean of 0.005 eV (0.5% of their mean size). The test of a top's order left 13 voids' barriers unchanged, 12 of them in metallic glasses. Three more, in trial cells of nitrides, gave no comparison, as the repeat found a lower start. No larger cell was tried.", "the_host": {"cells": "3 periodic cells with no surface, chosen from four or five for a low energy and no strong Bragg peak, though so small a cell can be partly ordered or demixed. Learned potentials quenched them from the melt (NEP89, under 1 GPa, at about 7 and 30 K/ps), with springs to keep hot anions from pairing. The learned PET-MAD-S 1.6 annealed each briefly and kept whichever of 330 or more local disturbances, swaps of unlike atoms among them, lowered it, and r²SCAN relaxed it to about zero stress. Such a glass can still settle further, and a deposited film can be more porous, less pure or crystalline.", "atoms_in_a_cell": {"N": 43, "Si": 26, "W": 43}, "in_r²SCAN_without_spin": {"density_g_cm3": 10.99, "one_cell's_rough_bulk_modulus_GPa": 190, "states_at_the_Fermi_level_per_eV_and_atom": 0.27, "mean_Bader_charges_e": {"N": -1.89, "Si": 1.61, "W": 0.91}}}, "over_the_voids": {"solution_energy_eV": {"count": 6, "mean": {"PBEsol": -0.43, "RPBE": -0.07}, "r²SCAN's_range": [-1.26], "r²SCAN's_standard_error": 0.35, "methods'_agreement_beyond_0.05_eV": {"on_each_member's_sign": {"agree": 5, "disagree": 0, "too_close_to_tell": 1}, "on_each_pair's_order": {"agree": 14, "disagree": 0, "too_close_to_tell": 1}}}, "barrier_eV": {"count": 6, "mean": {"r²SCAN": 2.38, "RPBE": 2.19}, "r²SCAN's_range": [1.6, 3.74], "r²SCAN's_standard_error": 0.32, "methods'_agreement_beyond_0.05_eV": {"on_each_member's_sign": {"agree": 6, "disagree": 0}, "on_each_pair's_order": {"agree": 14, "disagree": 0, "too_close_to_tell": 1}}}, "top_over_the_element_eV": {"count": 6, "mean": {"r²SCAN": 1.99, "PBEsol": 1.91, "RPBE": 2.12}, "r²SCAN's_range": [0.34, 2.96], "r²SCAN's_standard_error": 0.46, "methods'_agreement_beyond_0.05_eV": {"on_each_member's_sign": {"agree": 6, "disagree": 0}, "on_each_pair's_order": {"agree": 13, "disagree": 1, "too_close_to_tell": 1}}}}, "voids": [{"cell": 1, "solution_energy_eV": {"PBEsol": -1.15, "RPBE": -0.79}, "barrier_eV": {"r²SCAN": 1.91, "PBEsol": 1.88}, "top_over_the_element_eV": {"PBEsol": 0.73, "RPBE": 1.07}, "end_over_start_eV": {"r²SCAN": 0.97, "PBEsol": 0.92, "RPBE": 0.94}, "log10_of_the_hop's_rate_per_s": {"100 °C": {"r²SCAN": -13.0, "PBEsol": -12.5, "RPBE": -12.2, "spread": 0.8}, "400 °C": {"r²SCAN": -1.2, "PBEsol": -0.9, "RPBE": -0.8, "spread": 0.4}}, "in_r²SCAN": {"start's_distance_from_the_void_Å": 0.7, "at_the_start": {"neighbours": {"N": {"count": 5, "shortest_Å": 2.3, "mean_Å": 2.53}, "Si": {"count": 2, "shortest_Å": 2.88, "mean_Å": 2.95}, "W": {"count": 5, "shortest_Å": 3.01, "mean_Å": 3.27}}, "charge_e": 0.85, "volume_Å³": 8.1, "moment_μB": 0.0}, "host_atoms_displaced_over_1_Å_at_the_start": {"N": 2, "Si": 2, "W": 1}, "rise_in_the_cell's_pressure_on_insertion_GPa": 0.85, "estimated_change_at_a_relaxed_volume_eV": {"solution_energy": -0.04, "barrier": -0.04}, "at_the_top": {"neighbours": {"N": {"count": 6, "shortest_Å": 2.21, "mean_Å": 2.45}, "Si": {"count": 4, "shortest_Å": 2.45, "mean_Å": 2.63}, "W": {"count": 3, "shortest_Å": 2.95, "mean_Å": 3.23}}, "charge_e": 0.82, "volume_Å³": 6.9, "moment_μB": 0.0}, "moving_most_across_the_top": "the guest", "at_the_end": {"neighbours": {"N": {"count": 4, "shortest_Å": 2.16, "mean_Å": 2.27}, "Si": {"count": 6, "shortest_Å": 2.78, "mean_Å": 2.95}, "W": {"count": 2, "shortest_Å": 2.83, "mean_Å": 2.98}}, "charge_e": 0.83, "volume_Å³": 7.2, "moment_μB": 0.0}, "jump_Å": 6.66, "neighbours_left_behind": 12, "other_atoms_that_moved_over_1_Å": [], "band": [[0.0, 0.0], [0.1, 0.27], [0.7, 0.63], [1.5, 1.09], [2.2, 1.08], [2.9, 1.54], [3.5, 1.7], [4.2, 1.83], [5.5, 1.24], [6.1, 0.97], [6.7, 0.91]], "other_bands'_tops_eV": ["4.59", "4.40 (unfinished)"], "moved_with_spin": false, "rise_in_the_cell's_pressure_from_start_to_top_GPa": 0.51}}, {"cell": 1, "barrier_eV": {"PBEsol": 2.32, "RPBE": 2.08}, "end_over_start_eV": {"PBEsol": 1.88, "RPBE": 1.63}, "log10_of_the_hop's_rate_per_s": {"100 °C": {"r²SCAN": -18.9, "PBEsol": -18.4, "RPBE": -15.2, "spread": 3.7}, "400 °C": {"r²SCAN": -4.5, "PBEsol": -4.2, "RPBE": -2.4, "spread": 2.1}}, "in_r²SCAN": {"start's_distance_from_the_void_Å": 1.8, "at_the_start": {"neighbours": {"N": {"count": 3, "shortest_Å": 2.13, "mean_Å": 2.23}, "Si": {"count": 5, "shortest_Å": 2.66, "mean_Å": 2.9}, "W": {"count": 2, "shortest_Å": 2.93, "mean_Å": 3.26}}, "charge_e": 0.83, "volume_Å³": 7.7, "moment_μB": 0.0, "cell's_moment_μB": 0.5}, "host_atoms_displaced_over_1_Å_at_the_start": {}, "rise_in_the_cell's_pressure_on_insertion_GPa": 1.11, "estimated_change_at_a_relaxed_volume_eV": {"solution_energy": -0.05, "barrier": -0.12}, "at_the_top": {"neighbours": {"N": {"count": 5, "shortest_Å": 2.16, "mean_Å": 2.49}, "Si": {"count": 3, "shortest_Å": 2.48, "mean_Å": 2.74}, "W": {"count": 6, "shortest_Å": 2.73, "mean_Å": 3.34}}, "charge_e": 0.81, "volume_Å³": 7.2, "moment_μB": 0.0}, "moving_most_across_the_top": "the guest", "at_the_end": {"neighbours": {"N": {"count": 3, "shortest_Å": 2.2, "mean_Å": 2.27}, "Si": {"count": 3, "shortest_Å": 2.54, "mean_Å": 2.71}, "W": {"count": 7, "shortest_Å": 2.76, "mean_Å": 3.14}}, "charge_e": 0.79, "volume_Å³": 6.7, "moment_μB": 0.0}, "jump_Å": 4.76, "neighbours_left_behind": 9, "other_atoms_that_moved_over_1_Å": [], "band": [[0.0, 0.0], [0.4, 0.16], [0.6, 0.63], [1.5, 1.17], [2.2, 1.44], [2.8, 1.52], [3.2, 1.9], [3.8, 2.32], [4.4, 1.99], [4.7, 1.79], [4.8, 1.8]], "band's_warnings": ["neb_end_point"], "other_bands'_tops_eV": ["2.42"], "proposed_paths_that_gave_no_band": 1, "moved_with_spin": false, "rise_in_the_cell's_pressure_from_start_to_top_GPa": 1.2}}, {"cell": 2, "solution_energy_eV": {"r²SCAN": -1.26, "PBEsol": -1.15, "RPBE": -0.83}, "barrier_eV": {"r²SCAN": 1.6, "PBEsol": 1.49, "RPBE": 1.48}, "top_over_the_element_eV": {"r²SCAN": 0.34, "PBEsol": 0.34, "RPBE": 0.65}, "end_over_start_eV": {"r²SCAN": 1.03, "PBEsol": 1.01, "RPBE": 1.04}, "log10_of_the_hop's_rate_per_s": {"100 °C": {"r²SCAN": -8.7, "PBEsol": -7.2, "RPBE": -7.1, "spread": 1.6}, "400 °C": {"r²SCAN": 1.2, "PBEsol": 2.0, "RPBE": 2.1, "spread": 0.9}}, "in_r²SCAN": {"start's_distance_from_the_void_Å": 0.2, "at_the_start": {"neighbours": {"N": {"count": 5, "shortest_Å": 2.22, "mean_Å": 2.51}, "Si": {"count": 5, "shortest_Å": 2.86, "mean_Å": 2.96}, "W": {"count": 1, "shortest_Å": 3.36, "mean_Å": 3.36}}, "charge_e": 0.85, "volume_Å³": 7.9, "moment_μB": 0.0}, "host_atoms_displaced_over_1_Å_at_the_start": {}, "rise_in_the_cell's_pressure_on_insertion_GPa": 0.6, "estimated_change_at_a_relaxed_volume_eV": {"solution_energy": -0.01, "barrier": -0.02}, "at_the_top": {"neighbours": {"N": {"count": 3, "shortest_Å": 2.14, "mean_Å": 2.19}, "Si": {"count": 5, "shortest_Å": 2.53, "mean_Å": 2.81}, "W": {"count": 1, "shortest_Å": 3.46, "mean_Å": 3.46}}, "charge_e": 0.84, "volume_Å³": 7.8, "moment_μB": 0.0, "cell's_moment_μB": 0.5}, "moving_most_across_the_top": "the guest", "at_the_end": {"neighbours": {"N": {"count": 6, "shortest_Å": 2.21, "mean_Å": 2.37}, "Si": {"count": 5, "shortest_Å": 2.63, "mean_Å": 2.74}, "W": {"count": 2, "shortest_Å": 3.19, "mean_Å": 3.21}}, "charge_e": 0.83, "volume_Å³": 6.8, "moment_μB": 0.0, "cell's_moment_μB": 0.5}, "jump_Å": 2.95, "neighbours_left_behind": 7, "other_atoms_that_moved_over_1_Å": [], "band": [[0.0, 0.0], [0.4, 0.19], [0.9, 0.68], [1.4, 1.26], [1.9, 1.58], [2.5, 1.28], [3.0, 1.02]], "other_bands'_tops_eV": ["1.58", "4.73 (unfinished)"], "proposed_paths_that_gave_no_band": 1, "moved_with_spin": false, "rise_in_the_cell's_pressure_from_start_to_top_GPa": 0.49}}, {"cell": 2, "solution_energy_eV": {"r²SCAN": 0.05, "PBEsol": 0.05, "RPBE": 0.37}, "barrier_eV": {"r²SCAN": 2.8, "PBEsol": 2.67, "RPBE": 2.56}, "top_over_the_element_eV": {"r²SCAN": 2.85, "PBEsol": 2.72, "RPBE": 2.93}, "end_over_start_eV": {"r²SCAN": 2.54, "PBEsol": 2.44, "RPBE": 2.32}, "log10_of_the_hop's_rate_per_s": {"100 °C": {"r²SCAN": -25.0, "PBEsol": -23.2, "RPBE": -21.7, "spread": 3.3}, "400 °C": {"r²SCAN": -7.8, "PBEsol": -6.9, "RPBE": -6.0, "spread": 1.8}}, "in_r²SCAN": {"start's_distance_from_the_void_Å": 0.9, "at_the_start": {"neighbours": {"N": {"count": 4, "shortest_Å": 2.23, "mean_Å": 2.41}, "Si": {"count": 2, "shortest_Å": 2.64, "mean_Å": 2.85}, "W": {"count": 8, "shortest_Å": 2.76, "mean_Å": 3.1}}, "charge_e": 0.79, "volume_Å³": 6.9, "moment_μB": 0.0, "cell's_moment_μB": 0.5, "atoms_near": "N -1.03 1.20 1.57; N -1.64 -0.46 -1.68; N 1.04 -1.30 1.80; N 1.12 2.29 -0.01; Si -1.23 1.29 -1.95; W 1.46 -1.38 -1.89; W 0.20 0.19 2.79; W -0.39 -2.64 1.13; Si -2.56 1.49 0.78; W 1.22 1.98 -2.01; W 2.55 -1.78 0.44; W 0.13 2.82 1.57; N -2.29 2.15 -0.81; W -1.06 -2.66 -1.74; W 3.07 1.73 0.09; N -3.50 0.05 0.58"}, "host_atoms_displaced_over_1_Å_at_the_start": {}, "rise_in_the_cell's_pressure_on_insertion_GPa": 0.8, "estimated_change_at_a_relaxed_volume_eV": {"solution_energy": -0.02, "barrier": -0.12}, "at_the_top": {"neighbours": {"N": {"count": 3, "shortest_Å": 2.16, "mean_Å": 2.26}, "Si": {"count": 3, "shortest_Å": 2.51, "mean_Å": 2.82}, "W": {"count": 5, "shortest_Å": 2.56, "mean_Å": 2.93}}, "charge_e": 0.79, "volume_Å³": 6.8, "moment_μB": 0.0, "atoms_near": "N 0.49 1.91 0.89; N -2.11 0.87 -0.10; N -0.19 0.20 -2.31; Si -1.07 2.26 0.12; W 1.60 -1.98 0.30; Si -0.94 -2.57 -0.36; W -2.10 -0.54 -1.79; W 1.81 0.94 2.10; W 0.44 -1.92 -2.27; N 2.73 -0.53 1.20; Si 0.33 1.91 -2.54; N -0.74 2.85 -1.46; W -3.06 -0.17 1.31; Si 0.33 -2.01 2.66"}, "moving_most_across_the_top": "the guest", "at_the_end": {"neighbours": {"N": {"count": 2, "shortest_Å": 2.25, "mean_Å": 2.27}, "Si": {"count": 4, "shortest_Å": 2.66, "mean_Å": 2.73}, "W": {"count": 7, "shortest_Å": 2.74, "mean_Å": 3.15}}, "charge_e": 0.78, "volume_Å³": 6.8, "moment_μB": 0.0, "cell's_moment_μB": 0.3}, "jump_Å": 2.76, "neighbours_left_behind": 9, "other_atoms_that_moved_over_1_Å": ["W 1.9"], "band": [[0.0, 0.0], [0.1, 0.79], [0.1, 2.28], [0.1, 2.02], [0.4, 2.08], [1.2, 2.59], [1.8, 2.78], [2.3, 2.67], [2.8, 2.51]], "other_bands'_tops_eV": ["3.26", "3.00 (unfinished)", "3.82 (unfinished)", "6.44 (unfinished)"], "moved_with_spin": false, "rise_in_the_cell's_pressure_from_start_to_top_GPa": 1.51}}, {"cell": 3, "solution_energy_eV": {"r²SCAN": -0.77, "PBEsol": -0.93, "RPBE": -0.4}, "barrier_eV": {"r²SCAN": 3.74, "PBEsol": 3.48, "RPBE": 3.36}, "top_over_the_element_eV": {"r²SCAN": 2.96, "PBEsol": 2.55, "RPBE": 2.96}, "end_over_start_eV": {"r²SCAN": 2.83, "PBEsol": 2.44, "RPBE": 2.65}, "log10_of_the_hop's_rate_per_s": {"100 °C": {"r²SCAN": -37.6, "PBEsol": -34.1, "RPBE": -32.5, "spread": 5.1}, "400 °C": {"r²SCAN": -14.8, "PBEsol": -12.9, "RPBE": -12.0, "spread": 2.8}}, "in_r²SCAN": {"start's_distance_from_the_void_Å": 0.4, "at_the_start": {"neighbours": {"N": {"count": 5, "shortest_Å": 2.23, "mean_Å": 2.4}, "Si": {"count": 5, "shortest_Å": 2.79, "mean_Å": 2.97}, "W": {"count": 2, "shortest_Å": 2.98, "mean_Å": 3.16}}, "charge_e": 0.84, "volume_Å³": 7.7, "moment_μB": 0.0}, "host_atoms_displaced_over_1_Å_at_the_start": {"N": 1}, "rise_in_the_cell's_pressure_on_insertion_GPa": 0.51, "estimated_change_at_a_relaxed_volume_eV": {"solution_energy": -0.01, "barrier": -0.1}, "at_the_top": {"neighbours": {"N": {"count": 4, "shortest_Å": 2.12, "mean_Å": 2.25}, "Si": {"count": 4, "shortest_Å": 2.55, "mean_Å": 2.59}, "W": {"count": 4, "shortest_Å": 2.69, "mean_Å": 3.09}}, "charge_e": 0.79, "volume_Å³": 6.4, "moment_μB": 0.0}, "moving_most_across_the_top": "Si, 2.6 Å from the guest", "at_the_end": {"neighbours": {"N": {"count": 5, "shortest_Å": 2.09, "mean_Å": 2.33}, "Si": {"count": 4, "shortest_Å": 2.63, "mean_Å": 2.75}, "W": {"count": 3, "shortest_Å": 2.72, "mean_Å": 2.9}}, "charge_e": 0.81, "volume_Å³": 6.4, "moment_μB": 0.0}, "jump_Å": 2.99, "neighbours_left_behind": 8, "other_atoms_that_moved_over_1_Å": ["Si 2.4", "N 1.0"], "band": [[0.0, 0.0], [0.1, 0.11], [0.3, 0.26], [1.4, 1.1], [1.8, 2.18], [2.5, 3.53], [3.0, 3.63], [2.9, 3.73], [2.8, 2.52], [2.9, 2.66], [3.0, 2.8]], "band's_warnings": ["neb_end_point"], "other_bands'_tops_eV": ["6.32 (unfinished)"], "moved_with_spin": false, "rise_in_the_cell's_pressure_from_start_to_top_GPa": 1.61}}, {"cell": 3, "doubts": ["Some of these results are doubtful; see the notes after them."], "log10_of_the_hop's_rate_per_s": {"100 °C": {"r²SCAN": -12.3, "PBEsol": -17.5, "RPBE": -11.8, "spread": 5.7}, "400 °C": {"r²SCAN": -0.8, "PBEsol": -3.7, "RPBE": -0.6, "spread": 3.1}}, "host_settled_by_eV": {"r²SCAN": 0.94}, "in_r²SCAN": {"start's_distance_from_the_void_Å": 0.8, "at_the_start": {"neighbours": {"N": {"count": 5, "shortest_Å": 2.21, "mean_Å": 2.49}, "Si": {"count": 4, "shortest_Å": 2.64, "mean_Å": 2.78}, "W": {"count": 4, "shortest_Å": 2.7, "mean_Å": 2.83}}, "charge_e": 0.79, "volume_Å³": 6.6, "moment_μB": 0.0}, "host_atoms_displaced_over_1_Å_at_the_start": {"Si": 1}, "rise_in_the_cell's_pressure_on_insertion_GPa": 1.37, "estimated_change_at_a_relaxed_volume_eV": {"solution_energy": -0.04, "barrier": -0.17}, "at_the_top": {"neighbours": {"N": {"count": 3, "shortest_Å": 2.18, "mean_Å": 2.4}, "Si": {"count": 4, "shortest_Å": 2.48, "mean_Å": 2.57}, "W": {"count": 6, "shortest_Å": 2.8, "mean_Å": 3.14}}, "charge_e": 0.78, "volume_Å³": 6.6, "moment_μB": 0.0}, "moving_most_across_the_top": "W, 3.0 Å from the guest", "at_the_end": {"neighbours": {"N": {"count": 3, "shortest_Å": 2.2, "mean_Å": 2.4}, "Si": {"count": 5, "shortest_Å": 2.61, "mean_Å": 2.88}, "W": {"count": 5, "shortest_Å": 2.82, "mean_Å": 3.06}}, "charge_e": 0.79, "volume_Å³": 7.0, "moment_μB": 0.0}, "jump_Å": 3.95, "neighbours_left_behind": 10, "other_atoms_that_moved_over_1_Å": ["W 2.1", "Si 1.9"], "band": [[0.0, 0.0], [0.6, 0.26], [1.3, 0.62], [2.1, 0.73], [2.2, 0.92], [2.3, 0.92], [2.4, 1.75], [2.6, 1.98], [2.9, 1.8], [3.4, 1.12], [4.0, 0.73]], "other_bands'_tops_eV": ["2.17", "2.20", "2.20", "2.20", "2.55 (unfinished)"], "moved_with_spin": false, "rise_in_the_cell's_pressure_from_start_to_top_GPa": 1.71}, "notes_on_the_results": {"doubts": ["The host settled by 0.9 eV around this guest, so its cell is no longer quite the one that other guests met."]}}], "run_times": ["a search for paths on the learned potential PET-MAD-S 1.6 (113 atoms): 3,538 s on 16 vCPUs (Intel Xeon).", "r²SCAN relaxations and elastic bands in our DFT code, for a guest in a void, 17 runs (113 atoms): 20 to 98 s each on one H100.", "searches for saddles and their ends with a learned potential, and not DFT, 9 runs (113 atoms): 21 to 65 s each on one shared H100.", "a search for paths on the learned potential PET-MAD-S 1.6, 3 runs (113 atoms): 1,809 to 2,619 s each on 4 vCPUs (AMD EPYC).", "searches for lower electronic states, and single points in r²SCAN, PBEsol and RPBE, in our DFT code, 9 runs (112 to 113 atoms): 30 to 143 s each on one H100.", "r²SCAN relaxation of an element's crystal in our DFT code (1 atoms): 8 s on 8 vCPUs (AMD EPYC).", "PBEsol relaxation of an element's crystal in our DFT code (1 atoms): 6 s on 8 vCPUs (AMD EPYC).", "RPBE relaxation of an element's crystal in our DFT code (1 atoms): 7 s on 8 vCPUs (AMD EPYC).", "searches for lower electronic states, and single points in r²SCAN, PBEsol and RPBE, in our DFT code, 2 runs (112 atoms): 32 s each on one H200."]}